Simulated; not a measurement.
{"formula": "TiV8W3", "space_group": "P3m1", "property": "Bader charges", "method": {"name": "r²SCAN, with Bader's analysis of the density", "program": "our DFT code", "known_error": "In our tests on over 100 crystals, our DFT code's and VASP's mean charges of an element differed by 0.01 e in the median, and by about 0.3 e at most, in perchlorates, where our DFT code's match a calculation with all the electrons."}, "notes": ["Sites are numbered by element in the order of the structure's list, and are given only where an element's atoms differ by 0.05 e or more.", "A Bader charge is not an oxidation state: in a salt it's usually smaller, and in an alloy it also counts how the atoms share the space.", "Our own script averages the atoms' charges, and gives any maximum of the density on a bond between two like atoms of a non-metal or metalloid to those atoms.", "Electrons between the atoms, as in an electride, count as an atom's unless the density has a maximum there.", "The values leave out spin–orbit coupling."], "structure": {"cell": {"a": 4.956, "c": 8.001}, "sites": [["Ti", "1a", 0, 0, 0], ["V", "1b", "1/3", "2/3", 0.0621], ["V", "1b", "1/3", "2/3", 0.5623], ["V", "3d", 0.164, 0.836, 0.3142], ["V", "3d", 0.5028, 0.4972, 0.811], ["W", "1a", 0, 0, 0.6222], ["W", "1c", "2/3", "1/3", 0.1242], ["W", "1c", "2/3", "1/3", 0.5016]], "relaxed_in": "r²SCAN", "starting_structure": "a calculated one from the Alexandria database"}, "values": {"mean_charges_e": {"Ti": 1.3, "V": 0.13, "W": -0.79}, "charges_of_unlike_sites_e": {"V1": -0.06, "V2": 0.2, "V3": 0.2, "V4": 0.11, "W1": -0.72, "W2": -1.07, "W3": -0.58}, "mean_basin_volumes_Å3": {"Ti": 10.5, "V": 12.2, "W": 20.8}}, "ground_state": {"method": "r²SCAN", "program": "our DFT code", "energy_above_hull_meV_per_atom": 7, "magnetic_order": "none"}, "run_times": {"this_property": ["Our DFT code, r²SCAN single point with Bader charges (12 atoms, 600 k-points): 86 s on 4 vCPUs (AMD EPYC)."]}}